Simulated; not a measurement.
{"formula": "BaNi2Bi2", "space_group": "I4/mmm", "property": "band gap", "method": {"name": "HSE06, without phonons or spin–orbit coupling", "program": "dft", "known_error": "In our tests HSE06 closed several narrow gaps, of up to 0.3 eV, and an optical one of 0.75 eV. A zero can also be false where the real crystal has a lower symmetry."}, "caution": "The crystal's structure or ground state is in some doubt; see the notes after the results.", "values": {"band_gap_eV": 0.0, "band_gap_with_spin_orbit_eV": null}, "structure": {"cell": {"a": 4.648, "c": 11.506}, "sites": [["Ba", "2a", 0, 0, 0], ["Ni", "4d", 0, 0.5, 0.25], ["Bi", "4e", 0, 0, 0.352]], "relaxed_in": "r²SCAN", "starting_structure": "a guess, made by putting other elements into another crystal's structure, and relaxing or resizing it with learned potentials"}, "ground_state": {"method": "r²SCAN", "program": "dft", "energy_above_hull_meV_per_atom": 140, "band_gap_eV": 0.0, "band_gap_with_spin_orbit_eV": 0.0, "magnetic_order": "none"}, "notes_on_the_results": {"notes": ["HSE06 with spin–orbit coupling wasn't run, since so plain a metal would have no gap with it either.", "The remaining notes are on the crystal's structure and ground state.", "Another structure of this formula, one built by analogy with a form of BaNi₂As₂, in space group C2/m, lies 36 meV per atom below the crystal."]}, "run_times": {"this_property": ["HSE06 single point with band energies (5 atoms, 147 k-points, bands at 8 k-points): 21 s on 16 vCPUs (Intel Xeon)."]}}